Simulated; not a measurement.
{"material": "amorphous In₇₉Mg₂₁ oxide", "nominal_atomic_percent": {"In": 32.99, "Mg": 8.77, "O": 58.25}, "how_its_cells_were_made": "The learned potential PET-MAD-S 1.6 cooled 6 melts of about 102 atoms (starting temperature 3300 to 3700 K) at 73 to 230 K/ps, with its pressure corrected to DFT's, to 45% of their starting temperature, and then to 300 K in a few ps. VASP, in r²SCAN+rVV10 without spin, then relaxed each glass's atoms and volume at 0 K. Springs kept the hot anions from pairing. So fast a quench leaves more disorder than a real glass has, and the composition may really crystallise or unmix.", "remarks": ["Some of these results are doubtful; see the notes after them."], "cell": "Number 4 of 5. One cell's values scatter about the glass's.", "atoms_in_the_cell": {"In": 32, "Mg": 9, "O": 57}, "structure": {"method": "A learned potential's quench, last relaxed in r²SCAN+rVV10 by our DFT code.", "cubic_cell_side_angstrom": 10.899, "positions_angstrom": {"In": [[8.28, 9.71, 9.96], [6.23, 8.13, 2.01], [4.98, 9.55, 10.1], [7.56, 3.33, 9.67], [4.54, 2.53, 6.91], [2.9, 9.9, 2.21], [7.07, 0.53, 1.47], [1.51, 3.94, 1.14], [10.42, 9.65, 5.72], [8.9, 2.04, 4.67], [10.07, 7.66, 8.36], [6.1, 10.6, 4.34], [0.23, 1.14, 7.86], [9.64, 9.62, 2.42], [3.64, 5.59, 2.79], [0.83, 7.29, 2.66], [7.78, 1.08, 7.42], [3.0, 1.16, 10.02], [6.7, 5.22, 3.83], [1.77, 4.29, 8.53], [4.27, 5.99, 7.24], [4.1, 2.42, 2.59], [3.01, 7.08, 10.62], [1.43, 3.77, 5.15], [1.44, 6.75, 6.03], [2.81, 0.38, 5.31], [6.62, 6.4, 9.64], [10.3, 1.81, 10.7], [9.23, 6.3, 0.77], [9.84, 4.47, 7.3], [0.67, 1.15, 2.99], [4.01, 8.17, 4.65]], "Mg": [[4.18, 4.08, 10.38], [7.06, 7.64, 6.44], [9.35, 6.78, 5.07], [6.92, 3.85, 1.4], [5.3, 9.95, 7.24], [9.77, 3.89, 2.44], [2.24, 9.19, 7.87], [0.59, 9.54, 10.71], [7.06, 4.31, 6.79]], "O": [[5.23, 4.46, 6.19], [2.31, 6.64, 4.11], [2.72, 0.96, 3.18], [10.05, 0.12, 4.01], [6.04, 4.65, 10.53], [3.45, 5.55, 9.13], [5.83, 8.91, 5.63], [10.88, 2.49, 1.6], [0.8, 10.33, 1.7], [2.93, 2.42, 5.58], [4.82, 9.37, 3.0], [6.78, 2.19, 0.35], [2.44, 3.86, 3.15], [10.72, 5.44, 5.49], [1.85, 8.43, 9.67], [5.12, 7.57, 10.88], [8.57, 3.16, 6.37], [3.77, 10.67, 0.45], [8.03, 3.57, 3.26], [4.77, 0.51, 6.03], [0.03, 5.45, 1.97], [9.62, 0.36, 6.75], [7.57, 9.72, 2.88], [8.4, 7.44, 9.98], [7.99, 5.0, 8.4], [5.75, 1.21, 2.92], [5.18, 6.75, 3.58], [6.39, 2.57, 7.96], [7.61, 5.95, 5.49], [10.32, 8.16, 4.01], [7.56, 6.49, 2.14], [9.12, 1.95, 9.02], [0.63, 8.34, 6.95], [6.86, 10.28, 8.47], [10.77, 2.81, 4.12], [3.08, 5.31, 0.8], [5.3, 4.19, 2.6], [2.44, 5.02, 6.6], [3.31, 2.64, 0.65], [2.37, 9.47, 4.34], [3.87, 10.28, 8.55], [0.97, 0.62, 9.8], [10.15, 9.52, 9.24], [10.34, 8.08, 1.11], [3.46, 2.78, 8.76], [8.95, 8.08, 6.56], [2.57, 7.87, 1.67], [0.56, 3.09, 7.21], [9.08, 0.13, 0.69], [0.11, 5.82, 8.39], [6.67, 9.65, 0.39], [5.86, 7.2, 7.92], [7.37, 0.9, 5.37], [3.31, 7.79, 6.65], [8.74, 4.27, 0.55], [1.47, 10.77, 6.79], [0.78, 3.5, 10.15]]}}, "density": {"method": "The volume that VASP's r²SCAN+rVV10 gave after the learned potential's quench.", "known_error": "It was 4% from the measured density (root mean square) in 45 oxide glasses and dense films.", "g_per_cm3": 6.16}, "thermal_conductivity": {"method": "Calculated by the harmonic theory of Allen and Feldman, in r²SCAN+rVV10 without spin, by our plane-wave PAW DFT code. That relaxed the cell's atoms again at its volume, to 0.003 eV/Å, and found its force constants by perturbation theory, at 500 eV and Γ. They were interpolated to 4×4×4 wavevectors, with the long-ranged forces of the Born charges. A mode's diffusivity sums its couplings to the others by the heat flux, and we gave that sum's delta function a Gaussian's standard deviation of 1.1 meV, which is four spacings of the lower half of the modes. The modes have Bose–Einstein statistics, and the structure is frozen at every temperature. Anharmonicity, the long free paths of sound waves, any electrons' heat and a film's interfaces are left out.", "known_error": "It usually reads low, and it failed its check on films. For about 55 bulk oxide glasses at room temperature, it gave a median 0.8 of the measured value, and 0.65 to 1.1 for eight in ten. About a quarter of those were measured as diffusivities, which we multiplied by our own heat capacities. For 19 oxide and nitride films the median was 0.8 too, but that range was 0.5 to 1.6, and it predicted the changes between one laboratory's films no better than assuming none. In–Zn and In–Ga–Zn oxides read 0.45 to 0.75, and no oxide of Hf or Zr could be checked. Other temperatures are nearly unchecked, and the cold values can be much lower still, as Si₃N₄'s was at 100 K.", "at_300_k_w_per_m_k": 0.795, "along_x_y_and_z_at_300_k_w_per_m_k": [0.832, 0.809, 0.744], "by_temperature_w_per_m_k": {"100 K": 0.433, "150 K": 0.577, "200 K": 0.678, "250 K": 0.747, "300 K": 0.795, "400 K": 0.852, "500 K": 0.883, "600 K": 0.901}}, "dielectric_response": {"method": "Perturbation theory in r²SCAN+rVV10 by our DFT code, on a shifted 2×2×2 mesh, with the ions' part from the harmonic modes at Γ. One soft mode can dominate that part in a cell.", "known_error": "These weren't themselves checked against measurements. In 356 oxide cells both constants were a median 2% above those of a method in VASP, whose static constant erred by about 25% against measured oxides. That one was 1.6 to 1.8 times too high for five of nine films with much La or Zr, and only 0.4 to 0.6 of the four highest measured constants, those of Nb₂O₅, SrTa₂O₆, LaLuO₃ and a bismuth borate.", "electronic_dielectric_constant": 4.22, "static_dielectric_constant": 15.9, "mean_born_charges_e": {"In": 3.18, "Mg": 2.03, "O": -2.1}}, "notes_on_the_results": {"remarks": ["1 of the 6 melts showed Bragg peaks at first, and ended amorphous only when cooled again, faster.", "1 of the 6 melts ended with crystallites or stacked layers, and is left out."]}, "run_times": ["r²SCAN+rVV10 relaxation, perturbation theory with a field and Allen–Feldman sums in our DFT code (98 atoms): 670 s on 16 vCPUs (AMD EPYC)."]}